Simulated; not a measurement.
{"formula": "Nb6MoCr", "space_group": "I4/mmm", "property": "plasma frequency and Fermi velocity", "method": {"name": "r²SCAN", "program": "The DFT code and BoltzTraP2 26.3.1", "known_error": "In our tests on 28 metals, its plasma frequencies missed the measured ones by 13% in the median and were mostly too high, most of all in the magnets Fe and FeSn, at 1.7 and 2.6 times the measured."}, "notes": ["BoltzTraP2 interpolated the bands from 338 irreducible k-points. The sums over the Fermi surface are at 300 K, without spin–orbit coupling. The plasma frequency is Drude's, unscreened. All electrons are taken to have one mean free path λ, which isn't calculated. Correlations that make electrons heavier are left out.", "These are the figures of the magnetic order that is given, and can change much with that order.", "The remaining notes are on the crystal's structure and ground state.", "r²SCAN puts the magnetic metals Cr, Fe and Co too low in energy beside many of their compounds, so one that has been made can seem unstable, most of all where that element is among its competing phases.", "r²SCAN can give a metal moments that are too large, or that the real one lacks, and can choose the wrong order."], "values": {"plasma_frequency_eV": 6.23, "rms_fermi_velocity_1e5_m_per_s": 5.04, "resistivity_times_mean_free_path_1e-16_ohm_m2": 6.86, "lowest_plasma_frequency_eV": 5.07, "highest_plasma_frequency_eV": 6.73, "resistivity_times_mean_free_path_along_best_axis_1e-16_ohm_m2": 5.87, "resistivity_times_mean_free_path_along_worst_axis_1e-16_ohm_m2": 10.3, "spin_polarisation_of_current_percent": 6}, "structure": {"cell": {"a": 4.568, "c": 13.054}, "sites": [["Nb", "4e", 0, 0, 0.2514], ["Nb", "8g", 0, 0.5, 0.1202], ["Mo", "2a", 0, 0, 0], ["Cr", "2b", 0, 0, 0.5]], "relaxed_in": "r²SCAN", "starting_structure": "a calculated one from the Alexandria database"}, "ground_state": {"method": "r²SCAN", "program": "dft", "energy_above_hull_meV_per_atom": 69, "magnetic_order": "ferromagnetic"}, "notes_on_the_results": {"notes": ["The plasma frequency is 6.73 eV in the ab plane and 5.07 along c, with a root mean square of 6.23.", "The resistivity times λ is 5.87 × 10⁻¹⁶ Ω m² in the ab plane and 10.3 along c, with a harmonic mean of 6.86.", "The mean plasma frequency is 4.54 eV for the majority spin and 4.26 eV for the minority spin, which add in squares. In these sums the two spins have 0.38 and 0.62 states per eV and atom, with root-mean-square velocities of 5.95 and 4.38 × 10⁵ m/s. With one relaxation time, the current's spin polarisation is 6%, in favour of the majority spin."]}, "run_times": {"this_property": ["r²SCAN single point with band energies, 5 runs (8 atoms, 800 k-points, spin-polarised): from 14 s (bands at 65 k-points) to 43 s (bands at 320 k-points) on 16 vCPUs (Intel Xeon), summing to 2.3 min.", "BoltzTraP2, band interpolation and Boltzmann transport, 3 runs (8 atoms, 17 bands): from 17 s (153 irreducible k-points) to 18 s (65 irreducible k-points) on 4 vCPUs (AMD EPYC), summing to 52 s.", "Together these used 40 vCPU-minutes."]}}